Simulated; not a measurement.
{"formula": "Sr4Al6O12(SO4)", "space_group": "I-43m", "property": "infrared spectrum", "method": {"name": "r²SCAN, from the harmonic vibrations at Γ and the Born charges", "program": "dft", "known_error": "In our tests of r²SCAN on 200 measured infrared and Raman lines of 41 crystals, half of the frequencies were within 1.6% and nine in ten within 7%, soft ones worst, but no intensity was compared with a measurement."}, "notes": ["By symmetry, the optical modes are 4A1 + 6E, seen in Raman spectra alone; 12T2, seen in both Raman and infrared spectra; and 2A2 + 8T1, seen in neither.", "Only a few kinds of bond are examined in naming a mode's motion, so it may also stretch others.", "The lines are at their harmonic, transverse frequencies, and a negative one is imaginary. Stability away from Γ wasn't calculated. Intensities are areas, averaged over directions and for a mole of the formula as it's written. A relative one has the largest as 100, and is null where symmetry forbids the line. Only the main shares of the kinetic energy are given.", "The remaining notes are on the crystal's structure and ground state.", "The gap in r²SCAN is typically 20 to 30% too narrow, by our tests."], "caution": "Some of these results are doubtful; see the notes after them.", "values": {"infrared_active_lines": 12, "strongest_line_cm-1": null, "as_calculated_for_the_unstable_structure": {"strongest_line_cm-1": 887, "its_intensity_km_per_mol": 7002, "total_intensity_km_per_mol": 16083, "highest_polar_longitudinal_frequency_cm-1": 1155, "lines": [{"frequency_cm-1": -53, "symmetry": "T1", "relative_intensity": null, "raman_active": false, "kinetic_energy": "O 97%", "motion": "turns SO₄ groups"}, {"frequency_cm-1": 82, "symmetry": "T2", "relative_intensity": 0, "raman_active": true, "kinetic_energy": "Sr 48%, O 30%"}, {"frequency_cm-1": 96, "symmetry": "A1", "relative_intensity": null, "raman_active": true, "kinetic_energy": "Sr 69%, O 31%"}, {"frequency_cm-1": 122, "symmetry": "E", "relative_intensity": null, "raman_active": true, "kinetic_energy": "Sr 100%"}, {"frequency_cm-1": 123, "symmetry": "T1", "relative_intensity": null, "raman_active": false, "kinetic_energy": "O 47%, Sr 39%"}, {"frequency_cm-1": 134, "symmetry": "T2", "relative_intensity": 7, "raman_active": true, "kinetic_energy": "O 68%, Sr 19%"}, {"frequency_cm-1": 147, "symmetry": "A1", "relative_intensity": null, "raman_active": true, "kinetic_energy": "O 69%, Sr 31%"}, {"frequency_cm-1": 154, "symmetry": "T2", "relative_intensity": 0, "raman_active": true, "kinetic_energy": "Sr 49%, O 37%"}, {"frequency_cm-1": 158, "symmetry": "T1", "relative_intensity": null, "raman_active": false, "kinetic_energy": "Sr 49%, O 38%"}, {"frequency_cm-1": 166, "symmetry": "T2", "relative_intensity": 15, "raman_active": true, "kinetic_energy": "O 48%, Sr 37%"}, {"frequency_cm-1": 190, "symmetry": "A2", "relative_intensity": null, "raman_active": false, "kinetic_energy": "Al 77%, O 23%"}, {"frequency_cm-1": 231, "symmetry": "T1", "relative_intensity": null, "raman_active": false, "kinetic_energy": "O 79%"}, {"frequency_cm-1": 294, "symmetry": "T2", "relative_intensity": 0, "raman_active": true, "kinetic_energy": "O 99%"}, {"frequency_cm-1": 333, "symmetry": "E", "relative_intensity": null, "raman_active": true, "kinetic_energy": "O 99%"}, {"frequency_cm-1": 373, "symmetry": "A1", "relative_intensity": null, "raman_active": true, "kinetic_energy": "O 100%"}, {"frequency_cm-1": 378, "symmetry": "T2", "relative_intensity": 34, "raman_active": true, "kinetic_energy": "O 64%, Al 36%"}, {"frequency_cm-1": 380, "symmetry": "T2", "relative_intensity": 8, "raman_active": true, "kinetic_energy": "O 83%, Al 16%"}, {"frequency_cm-1": 380, "symmetry": "T1", "relative_intensity": null, "raman_active": false, "kinetic_energy": "Al 50%, O 50%"}, {"frequency_cm-1": 401, "symmetry": "E", "relative_intensity": null, "raman_active": true, "kinetic_energy": "O 98%"}, {"frequency_cm-1": 425, "symmetry": "E", "relative_intensity": null, "raman_active": true, "kinetic_energy": "O 98%", "motion": "bends SO₄ groups"}, {"frequency_cm-1": 482, "symmetry": "E", "relative_intensity": null, "raman_active": true, "kinetic_energy": "Al 85%"}, {"frequency_cm-1": 510, "symmetry": "T1", "relative_intensity": null, "raman_active": false, "kinetic_energy": "Al 64%, O 35%"}, {"frequency_cm-1": 603, "symmetry": "T2", "relative_intensity": 12, "raman_active": true, "kinetic_energy": "O 47%, Al 36%, S 17%", "motion": "bends SO₄ groups"}, {"frequency_cm-1": 618, "symmetry": "T2", "relative_intensity": 6, "raman_active": true, "kinetic_energy": "Al 48%, O 41%"}, {"frequency_cm-1": 675, "symmetry": "T2", "relative_intensity": 1, "raman_active": true, "kinetic_energy": "Al 81%, O 19%", "motion": "stretches Al–O"}, {"frequency_cm-1": 844, "symmetry": "A2", "relative_intensity": null, "raman_active": false, "kinetic_energy": "O 77%, Al 23%", "motion": "stretches Al–O"}, {"frequency_cm-1": 887, "symmetry": "T2", "relative_intensity": 100, "raman_active": true, "kinetic_energy": "O 75%, Al 25%", "motion": "stretches Al–O"}, {"frequency_cm-1": 922, "symmetry": "T1", "relative_intensity": null, "raman_active": false, "kinetic_energy": "O 75%, Al 25%", "motion": "stretches Al–O"}, {"frequency_cm-1": 943, "symmetry": "E", "relative_intensity": null, "raman_active": true, "kinetic_energy": "O 90%", "motion": "stretches Al–O"}, {"frequency_cm-1": 970, "symmetry": "T1", "relative_intensity": null, "raman_active": false, "kinetic_energy": "O 80%, Al 20%", "motion": "stretches Al–O"}, {"frequency_cm-1": 1029, "symmetry": "A1", "relative_intensity": null, "raman_active": true, "kinetic_energy": "O 100%", "motion": "stretches S–O symmetrically"}, {"frequency_cm-1": 1124, "symmetry": "T2", "relative_intensity": 45, "raman_active": true, "kinetic_energy": "O 57%, S 43%", "motion": "stretches S–O antisymmetrically"}]}}, "structure": {"cell": {"a": 9.494}, "sites": [["Sr", "8c", 0.2374, 0.2374, 0.2374], ["Al", "12d", 0.25, 0.5, 0], ["S", "2a", 0, 0, 0], ["O", "8c", 0.0899, 0.0899, 0.0899], ["O", "24g", 0.1588, 0.1588, 0.4902]], "relaxed_in": "r²SCAN", "starting_structure": "a calculated one from the Open Quantum Materials Database"}, "ground_state": {"method": "r²SCAN", "program": "dft", "energy_above_hull_meV_per_atom": 9, "magnetic_order": "none"}, "notes_on_the_results": {"notes": ["No line or strength counts as a value, since the structure is unstable.", "The Born charges, as means over directions and each element's atoms, are 2.42 for Sr, 2.45 for Al, 3.80 for S and −1.76 for O. A line's dipole needn't follow from the mean Born charges, since their principal values run from −2.85 to −0.98 for O. A flat surface's strongest phonon polariton, at which the permittivity is −1, lies at 931 cm⁻¹.", "An imaginary frequency means that in r²SCAN the crystal would distort along that vibration. Moving the atoms along the vibration at 53i cm⁻¹ would lower the space group to I-4, R3 or Cm, or further, depending on how its components are combined.", "The remaining notes are on the crystal's structure and ground state.", "The crystal lies 9 meV per atom above another structure of this formula, in space group Aem2."]}, "run_times": {"this_property": ["r²SCAN DFPT Γ-point phonons, permittivity and Born charges with their ground state (27 atoms, 3×3×3 k-mesh, further k-points of its own for the field's response): 63 s on 16 vCPUs (AMD EPYC)."]}}